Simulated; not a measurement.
{"formula": "CrZrSe4", "space_group": "P2/m", "property": "relaxed structure and formation energy", "method": {"name": "r²SCAN+rVV10", "program": "dft", "known_error": "On layered crystals in our tests, it missed measured formation enthalpies by 0.08 eV per atom and volumes by 1.9% on average. Its competing phases and elements may have used any of our builds. Put on one zero, their energies agreed within 0.13 meV per atom in nine of ten, but about one magnetic run in fifty ended in another state."}, "notes": ["A learned potential took the relaxation's first steps, and DFT finished it. No distortion of lower symmetry was looked for, except any that an order of spins or orbitals brings, so the crystal may be unstable against one.", "The hull is built from a list of measured and predicted phases of these elements, in the same method. Most of those were relaxed by a learned potential and then loosely by DFT, which in a few left the potential's cell as it was.", "In our tests the cohesive energies of 22 transition metals missed by 0.4 eV per atom on average, and a compound carries its elements' errors in proportion.", "The states at the Fermi level are averaged over about 0.1 eV.", "A label such as Se1 counts that element's sites, in the structure's order.", "The formation energy is relative to antiferromagnetic bcc Cr, ω-Zr (lower in r²SCAN+rVV10 than its usual form) and trigonal Se.", "Our list of phases has no other structure of this formula, so none was compared.", "Without a U, r²SCAN+rVV10 can turn an insulating sulfide or selenide with moments into a metal, as r²SCAN did GaV₄S₈ in our tests, though most such metals had no gap in HSE06 either.", "r²SCAN+rVV10 can give a metal moments that are too large, or that the real one lacks, and can choose the wrong order."], "values": {"formation_energy_eV_per_atom": -1.066, "energy_above_hull_meV_per_atom": 88, "cohesive_energy_eV_per_atom": 4.49, "band_gap_eV": 0.0, "states_at_fermi_level_per_eV_per_atom": 0.42, "unenhanced_sommerfeld_coefficient_mJ_per_K2_per_mol_of_atoms": 0.99, "density_g_per_cm3": 5.58, "volume_Å3_per_atom": 22.78, "magnetic_order": "ferromagnetic", "kind_of_order_is_decided_in_this_method": true, "net_moment_μB_per_formula_unit": 2.35, "dimensions_of_bonding": 2, "is_polar": false, "nearest_neighbours_Å": {"Cr–Se": 2.53, "Zr–Se": 2.65}, "neighbours": {"Cr": "6 Se (4 at 2.53 and 2 at 2.55 Å) [CrSe₆ octahedron, angles 85 to 95°]", "Zr": "6 Se (2 at 2.65 and 4 at 2.67 Å) [ZrSe₆ octahedron]", "Se1": "1 Cr at 2.55 Å and 2 Zr at 2.67 Å", "Se2": "2 Cr at 2.53 Å and 1 Zr at 2.65 Å"}, "shortest_distances_of_other_pairs_Å": {"Cr–Zr": 3.62, "Cr–Cr": 3.68, "Zr–Zr": 3.68}, "lowest_mixture_of_other_formulas": [{"formula": "Cr2Se3", "space_group": "R-3", "share_of_atoms": 0.417, "formation_energy_eV_per_atom": -0.834, "structure_is_from": "the Materials Project"}, {"formula": "ZrSe3", "space_group": "P2_1/m", "share_of_atoms": 0.333, "formation_energy_eV_per_atom": -1.243, "structure_is_from": "the Materials Project"}, {"formula": "ZrSe2", "space_group": "P-3m1", "share_of_atoms": 0.25, "formation_energy_eV_per_atom": -1.57, "structure_is_from": "the Materials Project"}], "energy_above_that_mixture_meV_per_atom": 88}, "structure": {"cell": {"a": 6.226, "b": 3.681, "c": 5.964, "beta": 89.8}, "sites": [["Cr", "1a", 0, 0, 0], ["Zr", "1e", 0.5, 0.5, 0], ["Se", "2m", 0.3225, 0, 0.7352], ["Se", "2n", 0.1458, 0.5, 0.2483]], "relaxed_in": "r²SCAN+rVV10", "before_relaxation": {"source": "a calculated one from the Alexandria database", "space_group": "P2/m", "cell": {"a": 6.177, "b": 3.665, "c": 6.441, "beta": 90.01}, "sites": [["Cr", "1a", 0, 0, 0], ["Zr", "1e", 0.5, 0.5, 0], ["Se", "2m", 0.3198, 0, 0.7484], ["Se", "2n", 0.144, 0.5, 0.2349]]}}, "notes_on_the_results": {"notes": ["Through its 6 Se, Cr shares edges with 2 Cr and 4 Zr. Through its 6 Se, Zr shares edges with 4 Cr and 2 Zr.", "The strongest bonds, judged by their lengths, form layers, and the shortest contact between those is Se–Se at 3.50 Å."]}, "run_times": {"relaxation_and_ground_state": ["The learned potential PET-OMat, first guess at the structure, which DFT may not use (6 atoms): 9 s on 4 vCPUs (Intel Xeon).", "r²SCAN+rVV10 single point, 9 runs (6 atoms): from 11 s (216 k-points, light settings) to 19 s (240 k-points, spin-polarised, light settings) on 4 vCPUs (AMD EPYC), summing to 2.4 min.", "r²SCAN+rVV10 single point, 13 runs (spin-polarised, light settings): from 6 s (6 atoms, 240 k-points) to 27 s (24 atoms, 60 k-points) on 16 vCPUs, summing to 2.5 min.", "r²SCAN+rVV10 relaxation, 8 runs (spin-polarised): from 16 s (6 atoms, 294 k-points, 6 steps) to 78 s (24 atoms, 180 k-points, 4 steps) on 16 vCPUs (AMD EPYC), summing to 5.3 min.", "r²SCAN+rVV10 single point with band energies (6 atoms, 720 k-points, bands at 435 k-points, spin-polarised): 22 s on 16 vCPUs (AMD EPYC).", "Together these used 2.3 vCPU-hours."]}}